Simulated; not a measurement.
{"formula": "Bi2Ir2O7", "space_group": "Fd-3m", "property": "vacancy", "of": {"defect": "O vacancy", "site": ["O", "8a", 0.125, 0.125, 0.125], "charge": 0}, "method": {"name": "r²SCAN supercell, relaxed in a fixed cell", "program": "dft", "known_error": "In 25 pure metals the vacancy's energy was 0.3 eV from the measured one on average and up to 1.1 eV off, and O's in twelve oxides 0.8 eV and up to 1.9; no alloy or metallic compound was checked, and of magnetic compounds only two oxides, whose O vacancies were 0.3 and 0.9 eV too high."}, "notes": ["It is in a supercell of 88 atoms that repeats every 10.3 Å.", "In the compound the chemical potential of O is at most its element's, and wherever it is lower, the vacancy costs less by as much.", "An element's sites are numbered in the order in which the structure lists them.", "The values leave out spin–orbit coupling."], "values": {"formation_energy_with_its_atom_put_in_its_element_eV": 1.67, "the_same_with_no_atom_moved_eV": 2.79, "element_as": "O₂ molecules", "change_of_net_moment_muB": 0.0}, "structure": {"origin_choice": 2, "cell": {"a": 10.333}, "sites": [["Bi", "16c", 0, 0, 0], ["Ir", "16d", 0.5, 0.5, 0.5], ["O", "8a", 0.125, 0.125, 0.125], ["O", "48f", 0.4191, 0.125, 0.125]], "relaxed_in": "r²SCAN", "starting_structure": "a calculated one from the Materials Project"}, "ground_state": {"method": "r²SCAN", "program": "dft", "energy_above_hull_meV_per_atom": 0, "magnetic_order": "none"}, "notes_on_the_results": {"notes": ["Of the sites that DFT relaxed, the cheapest is O1.", "Relaxing moves the nearest atoms: 4 Bi by 0.11 Å inwards on average.", "A learned potential (PET-OMat) gave DFT its first guess, and found no other low minimum by pushing the atoms around this vacancy. A further site was relaxed only with that potential, which puts O2 higher, though it can misrank them."]}, "run_times": {"this_property": ["The learned potential PET-OMat, relaxations of a supercell with a vacancy (87 atoms, 2 defect positions): 52 s on 16 vCPUs (AMD EPYC).", "r²SCAN relaxation in a fixed cell, 2 runs (3×3×3 k-mesh): 46 s (87 atoms, 5 steps) and 53 s (88 atoms, 6 steps) on 16 vCPUs (AMD EPYC).", "r²SCAN single point, 5 runs: from 7 s (22 atoms, 8×8×8 k-mesh) to 83 s (87 atoms, 128 k-points) on 16 vCPUs (AMD EPYC), summing to 3.7 min.", "r²SCAN single point (22 atoms, 108 k-points): 8 s on 4 vCPUs (AMD EPYC).", "Together these used 1.7 vCPU-hours.", "Its runs, timed or not, include those on the perfect crystal, but not any shared ones behind its element's energy."]}}